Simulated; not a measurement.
{"formula": "Mn2ZrNbO8", "space_group": "Cmmm", "property": "plasma frequency and Fermi velocity", "method": {"name": "r²SCAN+U (U = 1.7 eV on Mn)", "program": "The DFT code and BoltzTraP2 26.3.1", "known_error": "In our tests on 28 metals, its plasma frequencies missed the measured ones by 13% in the median and were mostly too high, most of all in the magnets Fe and FeSn, at 1.7 and 2.6 times the measured."}, "notes": ["BoltzTraP2 interpolated the bands from 665 irreducible k-points. The sums over the Fermi surface are at 300 K, without spin–orbit coupling. The plasma frequency is Drude's, unscreened. All electrons are taken to have one mean free path λ, which isn't calculated. Correlations that make electrons heavier are left out.", "These figures depend on the U, and this method can leave a real Mott insulator metallic.", "These are the figures of the magnetic order that is given, and can change much with that order.", "The remaining notes are on the crystal's structure and ground state.", "r²SCAN+U can choose the wrong magnetic order, or give one to a crystal that really has none."], "caution": "Some of these results are doubtful; see the notes after them.", "values": {"plasma_frequency_eV": 2.22, "rms_fermi_velocity_1e5_m_per_s": 3.76, "resistivity_times_mean_free_path_1e-16_ohm_m2": 38.0, "lowest_plasma_frequency_eV": 0.33, "highest_plasma_frequency_eV": 3.77, "resistivity_times_mean_free_path_along_best_axis_1e-16_ohm_m2": 13.2, "resistivity_times_mean_free_path_along_worst_axis_1e-16_ohm_m2": null}, "structure": {"cell": {"a": 6.557, "b": 6.653, "c": 6.107}, "sites": [["Mn", "4k", 0, 0, 0.2511], ["Zr", "2b", 0.5, 0, 0], ["Nb", "2c", 0.5, 0, 0.5], ["O", "4g", 0.1815, 0, 0], ["O", "4h", 0.1901, 0, 0.5], ["O", "8n", 0, 0.3016, 0.2616]], "relaxed_in": "r²SCAN+U (U = 1.7 eV on Mn)", "starting_structure": "a calculated one from the Alexandria database"}, "ground_state": {"method": "r²SCAN+U", "program": "dft", "energy_above_hull_meV_per_atom": 86, "magnetic_order": "antiferromagnetic"}, "notes_on_the_results": {"notes": ["The plasma frequency is 3.77 eV along b, 0.67 along c and 0.33 along a, with a root mean square of 2.22. On their own k-mesh, these sums have 0.15 states per eV and atom at the Fermi level.", "The resistivity times λ is 13.2 × 10⁻¹⁶ Ω m² along b, 386 along c and 1500 along a, with a harmonic mean of 38.0. A product of over 999 isn't given as a value, since it is only rough, and the k-mesh's noise can make it far too low.", "Its free electrons move almost only along one direction. Such a metal often opens a gap by a Peierls distortion, which needs a larger cell or less symmetry than the relaxation allows.", "The remaining notes are on the crystal's structure and ground state.", "The ground state's Fermi level lies about 0.7 eV above a gap of about 0.5 eV, with 1 electron between them for every 12 atoms.", "The crystal comes out as a metal with its U, which suits insulators: a U favours moments, and an order of charges or orbitals that would open a gap can be missed."]}, "run_times": {"this_property": ["r²SCAN+U single point with band energies, 5 runs (12 atoms, 640 k-points, spin-polarised): from 22 s (bands at 111 k-points) to 48 s (bands at 665 k-points) on 16 vCPUs, summing to 3.2 min.", "BoltzTraP2, band interpolation and Boltzmann transport, 3 runs (12 atoms, 2 bands): from 3 s (111 irreducible k-points) to 4 s (665 irreducible k-points) on 4 vCPUs (AMD EPYC), summing to 10 s.", "Together these used 52 vCPU-minutes."]}}